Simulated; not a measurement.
{"formula": "HfZr2Sb2", "space_group": "P4/mbm", "property": "Bader charges", "method": {"name": "r²SCAN, with Bader's analysis of the density", "program": "our DFT code", "known_error": "In our tests on over 100 crystals, our DFT code's and VASP's mean charges of an element differed by 0.01 e in the median, and by about 0.3 e at most, in perchlorates, where our DFT code's match a calculation with all the electrons."}, "notes": ["A Bader charge is not an oxidation state: in a salt it's usually smaller, and in an alloy it also counts how the atoms share the space.", "Our own script averages the atoms' charges, and gives any maximum of the density on a bond between two like atoms of a non-metal or metalloid to those atoms.", "Electrons between the atoms, as in an electride, count as an atom's unless the density has a maximum there.", "The values leave out spin–orbit coupling."], "values": {"mean_charges_e": {"Hf": 0.83, "Zr": 1.18, "Sb": -1.59}, "mean_basin_volumes_Å3": {"Hf": 21.1, "Zr": 16.9, "Sb": 28.8}}, "structure": {"cell": {"a": 7.682, "c": 3.81}, "sites": [["Hf", "2a", 0, 0, 0], ["Zr", "4h", 0.1533, 0.6533, 0.5], ["Sb", "4g", 0.3539, 0.8539, 0]], "relaxed_in": "r²SCAN", "starting_structure": "a calculated one from the Alexandria database"}, "ground_state": {"method": "r²SCAN", "program": "our DFT code", "energy_above_hull_meV_per_atom": 69, "magnetic_order": "none"}, "run_times": {"this_property": ["Our DFT code, r²SCAN single point with Bader charges (10 atoms, 400 k-points): 42 s on 4 vCPUs (AMD EPYC)."]}}